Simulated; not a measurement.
{"formula": "Fe7Se8", "space_group": "P3_121", "property": "electric field gradients and quadrupole couplings", "method": {"name": "r²SCAN", "program": "dft", "known_error": "In our tests on 74 crystals, none a known magnet or with a U, 83 quadrupole couplings lay typically 10% from the measured ones, but small ones can be far off, and in four salts with nearly degenerate d orbitals Fe's Mössbauer splittings were mostly 1.6 to 3 times too large."}, "notes": ["The gradients are for atoms at rest. Vzz is the tensor's principal value of largest size. A site's number counts its element's sites in the structure's order.", "The gradients are those of the magnetic state, whose order, uneven filling of the orbitals or slight distortion can give a site a gradient or an asymmetry that the structure's symmetry forbids. Where it makes a site's atoms differ, the largest is given.", "The remaining notes are on the crystal's structure and ground state.", "r²SCAN's large moments can open a gap in a chalcogenide or pnictide of Fe, Co or Ni that is really a metal, as FeSe is, though a real gap may also be over twice as wide.", "r²SCAN can choose the wrong magnetic order, or give one to a crystal that really has none."], "caution": "Some of these results are doubtful; see the notes after them.", "structure": {"cell": {"a": 7.275, "c": 18.036}, "sites": [["Fe", "3a", -0.0631, 0, "1/3"], ["Fe", "3a", 0.5308, 0, "1/3"], ["Fe", "3b", -0.0238, 0, "5/6"], ["Fe", "6c", 0.0053, 0.4695, 0.005], ["Fe", "6c", -0.0039, 0.4607, 0.4992], ["Se", "6c", 0.1768, 0.339, 0.0957], ["Se", "6c", 0.1742, 0.3279, 0.4122], ["Se", "6c", 0.1726, 0.3312, 0.746], ["Se", "6c", 0.3388, 0.67, 0.2517]], "relaxed_in": "r²SCAN", "starting_structure": "one from the Crystallography Open Database, whose cell is measured, but whose atoms' places may be assumed or poorly refined"}, "values": {"sites": {"Fe1": {"Vzz_1e21_V_per_m2": 2.57, "asymmetry": 0.82, "Vzz_axis": "at right angles to c"}, "Fe2": {"Vzz_1e21_V_per_m2": 8.63, "asymmetry": 0.18, "Vzz_axis": "towards a neighbouring Se"}, "Fe3": {"Vzz_1e21_V_per_m2": 4.78, "asymmetry": 0.5, "Vzz_axis": "at 45° to its shortest bond (to Se)"}, "Fe4": {"Vzz_1e21_V_per_m2": 11.1, "asymmetry": 0.22, "Vzz_axis": "towards a neighbouring Se"}, "Fe5": {"Vzz_1e21_V_per_m2": 10.5, "asymmetry": 0.33, "Vzz_axis": "towards a neighbouring Se"}, "Se1": {"Vzz_1e21_V_per_m2": -6.81, "asymmetry": 0.84}, "Se2": {"Vzz_1e21_V_per_m2": 5.0, "asymmetry": 0.9}, "Se3": {"Vzz_1e21_V_per_m2": -6.23, "asymmetry": 0.17}, "Se4": {"Vzz_1e21_V_per_m2": -7.06, "asymmetry": 0.78}}}, "ground_state": {"method": "r²SCAN", "program": "dft", "energy_above_hull_meV_per_atom": 105, "magnetic_order": "ferrimagnetic"}, "notes_on_the_results": {"notes": ["By Löwdin's projections, Fe2's d orbitals hold 6.45 electrons, and dxy + dx²−y² − (dxz + dyz)/2 − dz² is +0.47, with z along the axis of Vzz; Fe4's d orbitals hold 6.45 electrons, and dxy + dx²−y² − (dxz + dyz)/2 − dz² is +0.53, with z along the axis of Vzz; Fe5's d orbitals hold 6.47 electrons, and dxy + dx²−y² − (dxz + dyz)/2 − dz² is +0.46, with z along the axis of Vzz. These counts move charge from anions to cations, so they compare only between sites with like neighbours, and to about 0.03 electron. A positive imbalance makes Vzz more positive, but uneven p orbitals, which aren't counted, often outweigh it.", "Where the asymmetry is near 1, Vzz's sign and axis say little.", "The remaining notes are on the crystal's structure and ground state.", "The crystal's relaxation moved far from the starting structure.", "Its volume ends 6% larger than in the measured structure from which it began, which is beyond the usual error."]}, "run_times": {"this_property": ["r²SCAN single point with electric field gradients (45 atoms, 50 k-points, spin-polarised): 5.0 min on 16 vCPUs (AMD EPYC).", "r²SCAN single point (45 atoms, 50 k-points, spin-polarised): 6.4 min on 16 vCPUs (AMD EPYC).", "Together these used 3.0 vCPU-hours."]}}